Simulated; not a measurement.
{"fragment": "RuCl2(CO)3", "formula": "RuC3O3Cl2", "covered_by": "Ru*, 16 in the cell, or 16.5 a nm²", "face": "CsCl-type RuSi(110)", "about": "Part of a network of reactions for the thermal atomic layer deposition of RuSi on itself. The slab was cut from the crystal at rev-vdW-DF2's lattice (a = 2.931 Å), and is 6.3 Å thick, with its lowest 50% of atoms held and Ru and Si outermost. In rev-vdW-DF2 it had the lowest surface energy of 8 endings of 5 low-index faces that aren't polar, each in its smallest cell, at chemical potentials midway between those of the film's equilibria with its two neighbouring solids. In rev-vdW-DF2's tests of this slab with Cl, CO and an adatom, a finer k-mesh than the energies' moved an energy of adsorption by up to 0.03 eV (1.5%), a wider cell (where the site was the same) by 0.02 eV (1.1%), and more held layers by 0.04 eV (2.2%), where the percentages are of those energies' mean size. The film is taken to be this form of the crystal, though it may grow in another, or be amorphous.", "method": "Plane-wave PAW DFT in our DFT code. rev-vdW-DF2 made the structures and vibrations, from starts that learned potentials proposed, and r²SCAN+rVV10, optB88-vdW and RPBE are single points on those structures. optB88-vdW is close kin to rev-vdW-DF2, so their agreement shows little. RPBE has no dispersion, so it binds large fragments too weakly, to the slab and to each other. A star marks what is adsorbed. Energies are electronic, with no zero-point energy unless they say so. PET-MAD ran with D3 dispersion. The slab is Ru32Si32, with its lowest 32 atoms held, in a cell of 0.97 nm² by 27.5 Å, with a dipole correction. Its k-mesh is 2×2 shifted for structures and 3×3 for energies, which are extrapolated from a Gaussian smearing of 0.2 eV. Each energy had a search for lower electronic states. rev-vdW-DF2's also tested for a magnet, and the other methods have spin only where it found one. But r²SCAN+rVV10, which favours magnets, was tried with spin on this layer in any case. In a bond or a structure the slab's atoms are marked (s) and the layer's (l), and z is from the slab's highest atom under the layer alone. Atoms count as bonded within 1.22 times the sum of their covalent radii plus 0.1 Å, and hollows of different stacking aren't told apart. Wavenumbers are with the slab held still, so by the reduced mass the stretch of a bond to one of its atoms is too low, by up to about half where that atom is much the lighter. The layer is held still too, so the stretch of a heavy atom's bond to one of its light atoms can be several times too low. The layer serves as the surface. Its atoms stay near their places in the lowest arrangement found in which all touch the slab, and none of the slab's moves by over about 1.8 Å. Each energy is taken against that layer alone. Whatever the equation names is added to the whole layer. Whether such a layer would form, or last at a process's temperature, isn't tested here.", "the_layer_alone_in_rev-vdW-DF2": {"copies_by_their_bonds": {"Ru to 2 Ru and 2 Si": 8, "Ru to 2 Ru": 8}, "contacts_of_bonding_length_between_copies": {"Ru–Ru": 44}}, "known_errors": ["Against 9 binding energies of H, O and small molecules on Ru, Rh and Ir, derived from measurements, the mean absolute error was 0.33 eV (29% of the mean size) in rev-vdW-DF2, 0.49 (43%) in r²SCAN+rVV10, 0.33 (29%) in optB88-vdW and 0.29 (25%) in RPBE. In rev-vdW-DF2, all of them were too strong. RPBE's error is mostly that of NH₃ and two alkanes, which it binds too weakly or not at all. In rev-vdW-DF2, 7 differences between them of over 0.2 eV (0.61 on average) were 25% off, and 100% had the right sign. So rev-vdW-DF2 missed our pass mark (0.2 eV and 25%, with differences under 50% off and 85% right in sign). Trends between faces are barely tested. No measured case had a halogen, a precursor or a large ligand, or was on Mo or a compound.", "In all 26 whole reactions that were checked against tabulated enthalpies (of metal halides, carbonyls and RuO₄), all four methods put the way from the gaseous precursor to the film too far uphill, by a mean 1.6 to 1.9 eV a molecule (47% to 57% of the mean size). Their spread doesn't show this error, and how it's shared among the steps is unknown.", "That check is of clean faces. Among spectators only two values were checked, water's binding among O on Ru and CO's barrier to burning among O on Rh (with 0.44 of a layer, against the measured 0.5), and the mean absolute error was 0.18 eV (20% of the mean size) in rev-vdW-DF2, 0.33 (37%) in r²SCAN+rVV10, 0.18 (21%) in optB88-vdW and 0.27 (30%) in RPBE. These are too few for a pass.", "A lower arrangement may exist. A fragment that is no step's reactant has seldom had such a start.", "Of 161 random states and tops on covered faces, a search twice as long from another seed found one lower by over 0.1 eV for 29 (18%), by 1.12 eV at most, and only a higher one for 25. It found one for 1 of the 2 that had none.", "In 14 random cases with no spin in the narrower cells, VASP's r²SCAN+rVV10 gave the saddles' heights over their two ends within 0.008 eV of this program's on average (1.0% of their mean size), and 0.04 eV at worst."], "search": "The learned potential PET-MAD relaxed 112 starts, and then 96 changes to the lowest. The starts brought the free molecule down onto the layer, and as that could bond its centre to the surface, 72 more were docked. Another learned potential relaxed the lowest again, with more starts. DFT relaxed 5 of the proposed structures.", "reaction": "RuCl2(CO)3(g) → RuCl2(CO)3*", "its_energy_eV": {"covered": {"rev-vdW-DF2": -6.05, "r²SCAN+rVV10": -6.8, "optB88-vdW": -5.83, "RPBE": -3.73, "range": "3.07 eV, 55% of their mean size (0.97 eV without RPBE)", "signs": "agree"}, "clean": {"rev-vdW-DF2": -3.15, "r²SCAN+rVV10": -3.37, "optB88-vdW": -3.1, "RPBE": -1.18}}, "rise_from_the_clean_face_eV": {"rev-vdW-DF2": -2.9, "r²SCAN+rVV10": -3.43, "optB88-vdW": -2.74, "RPBE": -2.55, "range": "0.88 eV, 30% of their mean size (0.69 eV without RPBE)", "signs": "agree"}, "in_rev-vdW-DF2": {"bonded": "Ru to 4 Ru; C to 2 Ru; O to 1 Ru (×2); C to 3 Ru; Cl to 1 Ru; Cl to 2 Ru", "bonded_on_the_clean_face": "Ru to 2 Ru and 1 Si; C to 1 Ru (×2); Cl to 1 Ru (×2)", "bonds_to_the_slab_Å": {"Ru1–Ru(l)": [2.68, 2.76, 2.86, 2.94], "C2–Ru(l)": [2.12, 2.12], "O3–Ru(l)": [2.19], "C4–Ru(l)": [2.04, 2.14, 2.48], "O5–Ru(l)": [2.04], "Cl8–Ru(l)": [2.3], "Cl9–Ru(l)": [2.37, 2.42]}, "own_bonds_Å": {"Ru1–C2": 1.98, "C2–O3": 1.24, "Ru1–C4": 2.02, "C4–O5": 1.28, "Ru1–C6": 1.9, "C6–O7": 1.15, "Ru1–Cl8": 2.75, "Ru1–Cl9": 2.62}, "bader_charge_e": -1.53, "bader_charges_e": {"Ru1": 0.68, "C2": 0.47, "O3": -1.02, "C4": 0.34, "O5": -1.03, "C6": 0.96, "O7": -1.08, "Cl8": -0.43, "Cl9": -0.4}, "work_function_eV": {"the_layer_alone": 5.37, "with_it": 5.55}, "wavenumbers_cm-1": "53 57 70 85 111 116 125 137 152 160 188 256 257 261 291 360 375 387 419 424 433 456 530 594 1284 1469 2006", "structure_Å": "Ru1 0.00 0.00 4.22; C2 -1.92 -0.38 3.93; O3 -2.91 -0.84 4.53; C4 -0.09 1.93 3.65; O5 -0.01 3.04 4.28; C6 -0.29 0.31 6.07; O7 -0.53 0.53 7.18; Cl8 0.20 -2.71 4.64; Cl9 2.62 0.08 4.30; Ru(l) -1.69 1.13 2.46; Ru(l) -0.63 -1.24 1.84; Ru(l) 0.87 1.56 1.88; Ru(l) 1.89 -0.94 2.29; Ru(l) -3.20 -1.04 2.37; Ru(l) 0.38 4.13 2.60; Ru(l) -0.05 -3.77 2.61; Ru(l) 3.41 1.24 2.32"}, "doubts": ["Some of these results are doubtful; see the notes after them."], "notes_on_the_results": {"doubts": ["RuCl2(CO)3* had the program's warning on its electronic state: changed order, unconfirmed state.", "In rev-vdW-DF2 3 of 5 starts of RuCl2(CO)3* didn't stay as they were. The lowest of those became RuCl(CO)3* + Cl*, 0.10 eV below the given state, which may be short-lived.", "On PET-MAD 52 of 112 starts of RuCl2(CO)3* broke up, so it may split as it lands. Its state is only the lowest that stayed whole.", "The layer alone has a moment in r²SCAN+rVV10 that differs from rev-vdW-DF2's by over 2 μB, so that energy may include the slab's own magnetism.", "The layer alone had the program's warning on its electronic state: lower energy magnetic state, saddle point, unconfirmed state."]}, "run_times": ["a search for a fragment's layers with the learned potential PET-MAD (84 atoms): 1,444 s on 16 vCPUs (AMD EPYC).", "anneals by molecular dynamics, and relaxations with a learned potential, and not DFT (80 atoms): 125 s on one shared H100.", "relaxations with a learned potential, and not DFT, 2 runs (80 to 89 atoms): 1 to 26 s each on one shared H100.", "rev-vdW-DF2 relaxation of a slab in our DFT code, 10 runs (80 to 89 atoms): 99 to 335 s each on 16 vCPUs (AMD EPYC, Intel Xeon).", "rev-vdW-DF2 single point on a slab in our DFT code, with a search for lower electronic states, 4 runs (80 to 89 atoms): 50 to 462 s each on 16 vCPUs (AMD EPYC, Intel Xeon).", "a search for a fragment's poses with the learned potential PET-MAD (89 atoms): 1,447 s on 16 vCPUs (AMD EPYC).", "r²SCAN+rVV10 single point on a slab in our DFT code, with a search for lower electronic states, 4 runs (80 to 89 atoms): 193 to 2,840 s each on 16 vCPUs (AMD EPYC, Intel Xeon).", "optB88-vdW single point on a slab in our DFT code, with a search for lower electronic states, 2 runs (80 to 89 atoms): 60 to 62 s each on 16 vCPUs (AMD EPYC).", "RPBE single point on a slab in our DFT code, with a search for lower electronic states, 2 runs (80 to 89 atoms): 41 to 43 s each on 16 vCPUs (AMD EPYC).", "rev-vdW-DF2 force constants of an adsorbate by finite differences in our DFT code, 2 runs (89 atoms): 325 to 422 s each on 16 vCPUs (AMD EPYC)."]}